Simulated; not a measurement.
{"what": "The least recoil energy that knocks Si(OH)₂ off a surface, as in sputtering and in the ion step of plasma atomic layer etching", "surface": "bare α-quartz SiO₂(0001), closed by siloxane bridges, then modified (added HF: 7 in the cell, or 4.9 per nm²)", "kick": "It's given to the group Si(OH)₂, led by its Si, along the outward normal. All its atoms get the same velocity, whereas a real collision usually hits one. Of a recoil of the Si alone, only 45% would be the motion of the group as a whole, so its threshold could be quite different.", "series": "Other records change the material, its ending, the modifier, its coverage, the kicked atoms or the angle.", "method": "Born–Oppenheimer molecular dynamics in plane-wave PAW DFT, with r²SCAN in VASP, a cutoff of 400 eV and no dipole correction. It has Γ alone, Gaussian smearing of 0.08 eV, whose free energy it follows, and the PAW files F, H, O and Si.", "search": "The kicked atoms are given one common velocity, and the rest start still, at 0 K. Velocity Verlet moves them on VASP's forces, with no thermostat and a time step that keeps each move under about 0.1 Å. As bonds stretch, the electrons are solved again from spin-polarised starts, and a lower state is taken. A trial near the threshold then goes back to about where that state became the lower. The energy that it still gains is added to the outward motion of the kicked atoms and their ligands. A trial ends once the leading atom has turned back, or has come clear, with whatever it carries, by 2.5 Å more than the covalent radii's sum and at least 4 Å, or by 0.8 Å less once it's over the whole slab and pulled by under 0.2 eV/Å. One that does neither in 1.6 ps or 700 steps, or that nears the slab's next image, counts as not leaving. One that is clear counts as leaving if it has energy to spare. That is its kinetic energy along the normal, less the binding that remains and the numerical drift of the total energy, of which a hot molecule, or one with atoms that weren't kicked, is charged only its rise's share. The binding comes from the slab and the fragment calculated apart, each neutral and as it stands. Kicks are tried until one that takes it off and one that doesn't lie within 6%. That assumes that a stronger kick never does less, which can fail where the atom runs into others or can take them with it. Where that seemed likely, a weaker kick was tried too.", "limits": "This is one site and one direction, and counts only the first flight. What leaves is taken to be neutral, and the electrons stay in their lowest state that was found. Their total spin is free to change, which a real flight may be too quick for, and would then cost more. There are no vibrations, which would spread the threshold, and no spin–orbit coupling, which would lower it for a heavy open-shell atom. It isn't the ion energy at which sputtering begins, since an ion passes on only part of its energy, and that has to be turned outwards.", "check_against_measurements": "Three thresholds in r²SCAN were checked against electron-beam damage. A threshold's largest part is the energy to free an atom, which was checked by 24 elements' cohesive energies, without zero-point or spin–orbit terms. In r²SCAN those are a mean of 0.36 eV (6%) off, and the differences between elements 0.51 eV (25%), of which 94% have the right sign. The three thresholds meet the marks that were set beforehand, and those differences miss theirs, of 20%. Neither check has a surface of this sort, so it's unchecked.", "slab": "F₇H₂₁O₇₇Si₃₅, over 144 Å². The slab was cut from the bulk crystal, with five planes of Si. Its lowest layers are held at the bulk's places, and their cut bonds are capped with OH. Its top was annealed with the learned potential PET-MAD-S 1.6, and r²SCAN+rVV10 then chose among several forms. Of the surface before its modification: Its highest filled level lies at its back. The modified layer is the lowest, in r²SCAN+rVV10 in our DFT code, of those that learned potentials proposed after 31,506 trial structures. A plasma leaves a layer that is less ordered, and often thicker. Its lattice is r²SCAN+rVV10's, from our DFT code. Its free atoms were relaxed in r²SCAN in VASP, to a largest force of 0.04 eV/Å.", "threshold_in_r²SCAN": {"eV": 18.6, "between_eV": [18.45, 19.47], "found": "where the spare energy vanishes, by interpolation", "the_Si_leaves_just_above_it_as": "SiO(OH)₂"}, "the_kicked_atoms": {"about": "In r²SCAN, before the kick. Bonds are judged by distance, up to 1.25 times the covalent radii's sum, but none is counted between a compound's cations, and only one for an H on a non-metal. Bader's charges scatter by about 0.1 e between like atoms.", "kicked_mass_Da": 62.1, "depth_of_the_Si_under_the_highest_atom_Å": 1.32, "bonds_to_the_rest_Å": {"Si–O": [1.62, 1.62]}, "bonds_within_the_group_Å": {"Si–O": [1.61, 1.63], "O–H": [0.96, 0.98]}, "Bader_charges_e": {"the_kicked_Si": 3.22, "the_whole_group": 1.65, "mean_of_the_atoms_that_hold_it": {"O": -1.62}}, "the_slab's_gap_on_these_k_points_eV": 6.51}, "frozen_removal_energy": {"about": "The energy to take the kicked atoms far away with every atom frozen, theirs and the slab's, as single points on the r²SCAN structure. The slab and the free atoms are each neutral, and each the lowest that a few starting spins led to. The other methods start from r²SCAN's electronic states, and only rVV10 has long-range dispersion. Nothing relaxes, so it's more than a desorption energy.", "eV": {"r²SCAN": 11.52, "r²SCAN+rVV10": 11.83, "PBEsol": 11.46, "RPBE": 10.0, "HSE06": 11.23}, "the_methods": "agree that it costs energy", "spread_eV": 1.84, "spread_%_of_r²SCAN's": 15.9, "moments_in_r²SCAN_μB": {"free Si(OH)₂": 0, "the slab that is left": 2.0}}, "trials_in_r²SCAN": [{"kick_eV": 16.43, "outcome": "the Si turned back", "after_fs": 135, "steps_calculated": 100, "highest_rise_of_the_group's_centre_Å": 2.36, "drift_of_the_total_energy_%_of_the_kick": 2.0}, {"kick_eV": 18.45, "outcome": "SiO(OH)₂ comes clear, but would fall back", "after_fs": 314, "steps_calculated": 311, "highest_rise_of_the_group's_centre_Å": 5.03, "binding_that_remains_eV": 0.1, "spare_eV": -0.13, "drift_of_the_total_energy_%_of_the_kick": 6.7}, {"kick_eV": 19.47, "outcome": "SiO(OH)₂ leaves", "after_fs": 199, "steps_calculated": 161, "highest_rise_of_the_group's_centre_Å": 4.85, "kinetic_energy_along_the_normal_eV": 0.93, "binding_that_remains_eV": 0.09, "spare_eV": 0.67, "drift_of_the_total_energy_%_of_the_kick": 2.5}, {"kick_eV": 20.54, "outcome": "SiO(OH)₂ leaves", "after_fs": 187, "steps_calculated": 177, "highest_rise_of_the_group's_centre_Å": 5.07, "kinetic_energy_along_the_normal_eV": 1.24, "binding_that_remains_eV": 0.02, "spare_eV": 1.05, "drift_of_the_total_energy_%_of_the_kick": 2.5}], "the_slowest_flight_that_left": {"about": "In r²SCAN, after the kick of 19.47 eV. The rise, the kinetic energy and the pull are along the normal, for the centre of mass of the kicked atoms with any ligands that hung on them, less any that have broken away. Their moment is that within the PAW spheres, which hold only part of it.", "columns": ["fs", "rise_Å", "kinetic_energy_eV", "the_cell's_potential_energy_eV", "pull_back_eV_per_Å", "moment_μB"], "rows": [[6.94, 0.53, 16.79, 2.46, 8.11, 0.0], [14.11, 1.01, 12.58, 5.58, 8.8, 0.0], [23.1, 1.52, 8.2, 8.61, 8.33, 0.0], [34.56, 2.01, 4.25, 11.34, 7.78, 0.0], [54.28, 2.5, 0.8, 11.52, 1.4, 0.0], [81.61, 3.01, 0.6, 13.59, 1.17, 0.0], [110.17, 3.5, 0.59, 12.46, 0.68, 0.0], [140.72, 4.01, 0.37, 12.13, 2.29, 0.0], [176.39, 4.51, 0.86, 13.42, -3.84, 0.0]], "hardest_pull_eV_per_Å": 8.92, "at_a_rise_of_Å": 0.85, "as_SiO(OH)₂_comes_clear": {"angle_from_the_normal_deg": 43, "kinetic_energy_of_its_sideways_motion_eV": 0.84, "kinetic_energy_of_its_rotation_and_vibration_eV": 1.34, "kinetic_energy_of_the_slab_eV": 3.21, "largest_move_of_an_atom_of_the_slab_Å": 2.35}}, "tests_of_the_method": {"The frozen removal energy in r²SCAN on a shifted 2×2 mesh": {"eV": 11.53, "difference_eV": 0.0, "difference_%": 0.0}, "The whole search in PBEsol, on the slab relaxed in it at the same lattice": {"eV": 18.15, "difference_eV": -0.46, "difference_%": -2.5, "between_eV": [18.09, 19.08]}, "The whole search in RPBE, on the slab relaxed in it at the same lattice": {"eV": 14.58, "difference_eV": -4.03, "difference_%": -21.7, "between_eV": [14.26, 15.05]}}, "structure": {"about": "In Å, with atoms counted from 0.", "cell": [[12.878, 0.0, 0.0], [-6.439, 11.153, 0.0], [0.0, 0.0, 23.6]], "symbols": ["Si", "Si", "Si", "Si", "Si", "Si", "Si", "O", "O", "O", "O", "O", "O", "O", "O", "O", "O", "O", "O", "O", "O", "Si", "Si", "Si", "Si", "Si", "Si", "Si", "O", "O", "O", "O", "O", "O", "O", "O", "O", "O", "O", "O", "O", "O", "H", "H", "H", "H", "H", "H", "H", "H", "H", "H", "H", "H", "H", "H", "O", "O", "Si", "O", "O", "Si", "O", "O", "Si", "O", "O", "O", "Si", "O", "O", "Si", "O", "O", "Si", "O", "O", "O", "Si", "O", "O", "Si", "O", "O", "Si", "O", "O", "O", "Si", "O", "O", "Si", "O", "O", "Si", "O", "O", "O", "Si", "O", "O", "Si", "O", "O", "Si", "O", "O", "O", "Si", "O", "O", "Si", "O", "O", "Si", "O", "O", "O", "Si", "O", "O", "Si", "O", "O", "Si", "O", "F", "H", "H", "H", "H", "H", "F", "F", "H", "H", "F", "F", "F", "F"], "positions": [[-0.493, 2.562, 3.098], [-1.413, 7.342, 3.098], [4.106, 0.968, 3.098], [3.186, 5.748, 3.098], [2.267, 10.528, 3.098], [7.786, 4.155, 3.098], [6.866, 8.935, 3.098], [0.478, 3.7, 3.697], [-0.442, 8.48, 3.697], [5.077, 2.107, 3.697], [4.157, 6.887, 3.697], [9.677, 0.514, 3.697], [8.757, 5.293, 3.697], [-5.042, 10.073, 3.697], [-2.709, 11.097, 4.291], [2.81, 4.724, 4.291], [1.891, 9.504, 4.291], [7.41, 3.131, 4.291], [6.49, 7.911, 4.291], [-0.869, 1.538, 4.291], [-1.789, 6.317, 4.291], [-3.974, 10.299, 4.89], [1.545, 3.926, 4.89], [0.625, 8.706, 4.89], [6.144, 2.333, 4.89], [5.224, 7.113, 4.89], [10.744, 0.739, 4.89], [-3.054, 5.519, 4.89], [0.299, 1.628, 2.0], [-0.621, 6.408, 2.0], [4.898, 0.035, 2.0], [3.978, 4.815, 2.0], [3.058, 9.595, 2.0], [8.578, 3.222, 2.0], [7.658, 8.001, 2.0], [-1.658, 3.46, 2.441], [-2.578, 8.24, 2.441], [2.942, 1.867, 2.441], [2.022, 6.647, 2.441], [7.541, 0.274, 2.441], [6.621, 5.054, 2.441], [5.701, 9.833, 2.441], [0.004, 0.703, 2.009], [-0.916, 5.483, 2.009], [-1.836, 10.263, 2.009], [3.683, 3.89, 2.009], [2.764, 8.669, 2.009], [8.283, 2.296, 2.009], [7.363, 7.076, 2.009], [10.314, 3.192, 2.192], [-3.484, 7.972, 2.192], [2.035, 1.599, 2.192], [1.115, 6.379, 2.192], [6.634, 0.006, 2.192], [5.714, 4.786, 2.192], [4.794, 9.565, 2.192], [2.018, 2.515, 5.504], [-4.674, 11.136, 6.081], [1.727, 1.468, 6.701], [0.287, 1.714, 7.379], [2.851, 1.654, 7.843], [-0.427, 2.592, 8.534], [0.606, 3.672, 9.14], [3.693, 0.054, 9.782], [2.437, -0.831, 10.314], [1.55, -0.002, 11.404], [1.104, 7.292, 5.495], [-5.586, 15.921, 6.087], [0.802, 6.259, 6.7], [-0.652, 6.515, 7.348], [1.907, 6.46, 7.861], [-1.395, 7.371, 8.501], [-0.427, 8.515, 9.085], [2.819, 4.887, 9.791], [1.625, 3.969, 10.352], [2.294, 2.622, 10.985], [6.625, 0.936, 5.535], [-0.033, 9.554, 6.098], [6.357, -0.119, 6.734], [4.895, 0.079, 7.387], [7.475, 0.09, 7.894], [4.129, 0.947, 8.512], [5.131, 2.089, 9.058], [8.291, -1.596, 9.773], [7.018, -2.408, 10.333], [6.272, -1.684, 11.566], [5.709, 5.71, 5.515], [-0.989, 14.341, 6.08], [5.414, 4.669, 6.716], [3.973, 4.933, 7.393], [6.534, 4.847, 7.871], [3.218, 5.811, 8.525], [4.183, 6.966, 9.097], [7.352, 3.227, 9.801], [6.061, 2.431, 10.322], [5.181, 3.172, 11.46], [4.777, 10.485, 5.513], [-1.914, 19.108, 6.08], [4.486, 9.437, 6.711], [3.036, 9.672, 7.376], [5.598, 9.625, 7.867], [2.316, 10.507, 8.556], [3.354, 11.561, 9.201], [6.509, 7.937, 9.705], [5.204, 7.23, 10.324], [4.561, 7.995, 11.567], [10.296, 4.111, 5.514], [3.631, 12.744, 6.098], [10.037, 3.077, 6.727], [8.605, 3.31, 7.44], [11.173, 3.301, 7.857], [7.818, 4.167, 8.561], [8.772, 5.31, 9.188], [12.011, 1.667, 9.774], [10.854, 0.731, 10.373], [11.592, -0.571, 11.009], [9.395, 8.889, 5.492], [2.695, 17.507, 6.084], [9.079, 7.846, 6.686], [7.607, 8.069, 7.294], [10.172, 8.04, 7.857], [6.908, 8.911, 8.481], [7.925, 10.023, 9.036], [11.091, 6.403, 9.735], [9.924, 5.474, 10.3], [9.385, 8.913, 10.909], [5.663, 5.791, 10.871], [6.285, -0.718, 11.599], [12.538, -0.433, 11.236], [1.68, 0.97, 11.389], [10.111, 8.878, 11.543], [3.229, 2.718, 11.25], [7.524, -3.814, 10.842], [0.825, 4.696, 11.499], [4.633, 8.97, 11.554], [5.257, 4.137, 11.524], [10.53, 4.062, 10.661], [10.059, 1.46, 11.526], [9.331, 6.052, 11.636], [6.554, 1.063, 10.983]], "held_atoms": [0, 1, 2, 3, 4, 5, 6, 7, 8, 9, 10, 11, 12, 13, 14, 15, 16, 17, 18, 19, 20, 21, 22, 23, 24, 25, 26, 27, 28, 29, 30, 31, 32, 33, 34, 35, 36, 37, 38, 39, 40, 41, 42, 43, 44, 45, 46, 47, 48, 49, 50, 51, 52, 53, 54, 55], "kicked_atoms": [64, 65, 129, 125, 130], "direction_of_the_kick": [0, 0, 1], "moves_of_over_0.2_Å_by_the_end_of_the_trial_at_19.47_eV": {"O 57": [0.36, -0.03, 0.19], "Si 61": [-0.1, -0.15, 0.13], "O 62": [-0.27, 0.03, 0.07], "O 63": [1.71, 0.71, 4.49], "Si 64": [2.07, 1.83, 5.08], "O 65": [1.94, 2.1, 3.73], "Si 71": [-0.13, -0.19, 0.13], "O 72": [-0.09, -0.75, 0.65], "O 73": [-0.04, -0.33, -0.01], "Si 74": [-0.19, -0.07, 0.02], "O 75": [-0.42, -0.15, -0.03], "O 76": [0.3, 0.08, -0.09], "O 77": [0.08, 0.17, -0.11], "Si 78": [0.19, 0.15, -0.12], "O 79": [0.23, 0.71, -0.46], "Si 81": [0.27, 0.59, -0.44], "O 82": [-0.45, -0.77, 0.53], "O 83": [-0.22, -0.14, -0.2], "Si 84": [0.17, -0.26, 0.2], "O 85": [0.27, -0.11, 0.13], "O 89": [0.15, -0.2, 0.2], "Si 91": [0.0, -0.19, 0.13], "O 92": [-0.15, -0.2, 0.29], "O 93": [-0.69, -0.49, -0.56], "Si 94": [-0.14, -0.41, 0.15], "O 95": [-0.01, -0.2, 0.07], "O 100": [0.07, -0.31, -0.29], "O 102": [-0.22, 0.11, 0.1], "O 106": [-0.23, -0.06, 0.08], "O 109": [-0.08, -0.27, 0.07], "O 110": [-0.09, -0.22, 0.04], "Si 111": [-0.12, -0.37, 0.09], "O 112": [-0.23, -0.82, 0.61], "O 113": [-0.11, -0.12, 0.14], "Si 114": [-0.14, -0.16, 0.14], "O 115": [-0.27, -0.16, -0.01], "O 117": [0.24, 0.08, -0.01], "O 119": [0.15, -0.29, 0.01], "O 120": [0.21, 0.18, -0.04], "Si 121": [0.02, -0.22, -0.14], "O 122": [0.14, -0.16, -0.35], "O 123": [-0.72, -0.28, -0.43], "Si 124": [-0.19, -0.18, 0.2], "O 125": [1.66, 2.26, 5.64], "F 126": [-0.02, 0.03, 0.24], "H 127": [-0.03, -1.43, 0.94], "H 128": [1.53, -0.41, -1.74], "H 129": [1.37, 1.03, 2.89], "H 130": [0.8, 2.14, 5.94], "H 131": [-0.4, -0.39, -0.22], "F 132": [0.65, 0.04, 0.26], "F 133": [-0.02, 0.21, -0.07], "H 134": [0.08, 0.26, -0.13], "H 135": [0.03, -0.2, 0.09], "F 136": [0.27, 0.26, 0.47], "F 137": [-0.19, -0.08, 0.11], "F 139": [0.35, -0.13, 0.04]}}, "run_times": ["r²SCAN relaxation in VASP (140 atoms): 831 s on 32 vCPUs (AMD EPYC).", "single point in VASP (r²SCAN), 7 runs (134 to 140 atoms): 93 to 1,131 s each on 32 vCPUs (AMD EPYC, Intel Xeon).", "single points of a free atom or molecule in VASP, in several spin states (r²SCAN), 4 runs (5 to 6 atoms): 48 to 76 s each on 16 vCPUs (AMD EPYC, Intel Xeon).", "a leg of a r²SCAN trajectory in VASP, 13 runs (140 atoms): 665 to 4,935 s each on 32 vCPUs (AMD EPYC, Intel Xeon).", "PBEsol relaxation in VASP (140 atoms): 346 s on 32 vCPUs (AMD EPYC).", "a leg of a PBEsol trajectory in VASP, 5 runs (140 atoms): 407 to 4,680 s each on 32 vCPUs (AMD EPYC, Intel Xeon).", "single point in VASP (PBEsol), 2 runs (134 atoms): 170 to 654 s each on 32 vCPUs (AMD EPYC).", "single points of a free atom or molecule in VASP, in several spin states (PBEsol), 2 runs (6 atoms): 24 to 40 s each on 16 vCPUs (AMD EPYC, Intel Xeon).", "RPBE relaxation in VASP (140 atoms): 527 s on 32 vCPUs (Intel Xeon).", "a leg of a RPBE trajectory in VASP, 11 runs (140 atoms): 118 to 4,531 s each on 32 vCPUs (AMD EPYC, Intel Xeon).", "single point in VASP (RPBE), 5 runs (134 to 135 atoms): 165 to 611 s each on 32 vCPUs (AMD EPYC, Intel Xeon).", "single points of a free atom or molecule in VASP, in several spin states (RPBE), 5 runs (5 to 6 atoms): 22 to 46 s each on 16 vCPUs (AMD EPYC, Intel Xeon).", "single points in VASP (r²SCAN, r²SCAN+rVV10, PBEsol, RPBE), 2 runs (135 to 140 atoms): 136 to 821 s each on 32 vCPUs (AMD EPYC).", "single points of a free atom or molecule in VASP, in several spin states (r²SCAN, r²SCAN+rVV10, PBEsol, RPBE) (5 atoms): 130 s on 16 vCPUs (Intel Xeon).", "r²SCAN single point in VASP, with Bader's charges by critic2 (140 atoms): 148 s on 32 vCPUs (AMD EPYC).", "single points in VASP (r²SCAN, HSE06), 2 runs (135 to 140 atoms): 652 to 1,009 s each on 32 vCPUs (AMD EPYC, Intel Xeon).", "single points of a free atom or molecule in VASP, in several spin states (r²SCAN, HSE06) (5 atoms): 92 s on 16 vCPUs (AMD EPYC)."]}